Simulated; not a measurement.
{"formula": "ZnP", "space_group": "P-1", "property": "optical response and colour of a metal", "method": {"name": "r²SCAN", "program": "dft", "known_error": "In our tests on 21 metals, its reflectance near 633 nm missed the measured one by 4 percentage points in the median, but by 19 to 28 in copper, TiN and AuAl₂, and in an earlier test by 38 in VN."}, "notes": ["The spectrum is that of independent particles, without local fields or spin–orbit coupling. The free electrons' damping isn't calculated, but taken as 0.1 eV. The transitions between bands are smeared by 0.1 eV, and their lifetimes, which would smooth peaks and dips, are left out.", "A reflectance is a flat surface's at normal incidence, and the colour is that of its mirror reflection in daylight. They and ε are means over polarisations. The film is free-standing and has that mean ε, and the sunlight is AM1.5G. The sphere is far smaller than the wavelength, and a value for a range is a mean over photon energy."], "caution": "The crystal's structure or ground state is in some doubt; see the notes after the results.", "values": {"unscreened_plasma_energy_of_free_electrons_eV": null, "polarisation_of_plasmon_and_onset": "none, as they are those of the mean ε", "lowest_plasmon_eV": null, "interband_onset_eV": null, "reflectance_percent": {"450 nm": 40, "550 nm": 37, "633 nm": 36, "650 nm": 36}, "permittivity_at_633_nm": {"ε1": 15, "ε2": 5.2}, "interband_ε2": {"0.5 eV": 3.5, "0.75 eV": 3.0, "1 eV": 2.6, "1.25 eV": 2.5, "1.5 eV": 3.0, "2 eV": 5.4, "3 eV": 15, "5 eV": 16}, "colour_CIELAB": {"L*": 67, "a*": 1, "b*": -4, "C*": 4}, "sunlight_absorbed_by_an_opaque_piece_percent": 64, "daylight_through_a_10_nm_film_percent": 41, "width_of_hyperbolic_range_eV": 0.0, "absorption_of_a_small_sphere_in_water_um2_per_um3": {"400 to 700 nm": 4.4, "700 to 1350 nm": 1.2}, "mean_interband_ε2_from_800_to_2500_nm": 2.8}, "structure": {"cell": {"a": 4.02, "b": 4.031, "c": 5.526, "alpha": 90.75, "beta": 107.4, "gamma": 119.54}, "sites": [["Zn", "2i", 0.0659, 0.2327, 0.2115], ["P", "2i", 0.449, 0.9145, 0.292]], "relaxed_in": "r²SCAN", "starting_structure": "a calculated one from the Alexandria database"}, "ground_state": {"method": "r²SCAN", "program": "dft", "energy_above_hull_meV_per_atom": 79, "magnetic_order": "none"}, "notes_on_the_results": {"notes": ["In this method it is a semimetal, whose few free carriers depend on how the Fermi level is smeared. Their plasma energy comes out about 0.4 eV (0.6 at 13° from c, 0.3 at 58° from b and 0.2 at 25° from a), which is too rough to count as a value, and the plasmon gets none either.", "Up to 8 eV, the mean ε₂ of the transitions between bands has local peaks of 18 at 3.2 eV and 18 at 4.7 eV. It is already over 1 at 0.3 eV, the lowest energy that is looked at, so no onset is given.", "At 633 nm, by axis, ε is 12 + 3.2i at 50° from b, 14 + 4.4i at 21° from a and 19 + 8.0i nearly perpendicular to the ab plane. Depending on the polarisation, the reflectance runs from 32 to 42%, a contrast of 10 points.", "The absorption of a small sphere of it in water has no strong, clear peak between 0.5 and 5 eV, but rises to 33 μm² per μm³ by 5 eV. The sphere's plasmon needs ε₁ near −3.5 and a small ε₂.", "From 3.57 eV to 5.29 eV, ε₁ is negative for one polarisation and positive for another. But to count as hyperbolic it has to be larger in size than ε₂ in both, and no such range is 0.05 eV wide. Within that stretch it comes nearest at 4.69 eV, where ε is −6.9 + 14i nearly perpendicular to the ab plane and 9.2 + 19i at 51° from b.", "The remaining notes are on the crystal's structure and ground state.", "Another structure of this formula, one built by analogy in space group Pbca, lies 37 meV per atom below the crystal.", "The ground state's bands, in r²SCAN, touch or overlap only slightly, and that functional can close a real gap."]}, "run_times": {"this_property": ["r²SCAN single point with independent-particle optics (4 atoms, 486 k-points, 40 bands, k·p interpolation between the k-points): 38 s on 4 vCPUs (AMD EPYC)."]}}